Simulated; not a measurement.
{"formula": "YPSe2S2", "space_group": "P-1", "property": "orbital make-up of the electronic states", "method": {"name": "r²SCAN+rVV10, with Löwdin's projections of the states", "program": "our DFT code", "known_error": "In our tests on 61 crystals, our DFT code and VASP agreed within 0.05 eV on a centre and 1 point on a share nine times in ten, but another choice of orbitals often changes a share by 10 to 60% of itself, and typically moves a centre by 0.1 eV, or by 0.3 for an early metal's d and 0.7 for a metal's p."}, "notes": ["Our DFT code projects the states on free atoms' orbitals, made orthogonal by Löwdin's method, and our own script averages over energy, so counts and shares are approximate.", "A shell's centre is the mean energy of the middle 80% of its filled states, over all its element's atoms, and its marks are the means around their 10% and 90% points. Its count includes its share of the bonds, so a formally empty shell has one too.", "Energies are from the valence-band top, and states are counted down to −17 eV. A shell may have gaps between its marks, so its centre is a mean and needn't be a level. Weight in a distant band can pull a mark far out, and the centre too.", "The shares of the highest filled and the lowest empty state are means over any states that are degenerate with them. Those within 0.3 eV can differ, since a flatter band nearby can outweigh that state.", "The rest of the states lies in shells that aren't named, such as most elements' outer s, or in no orbital, as between the atoms. Most metals' empty p shells aren't projected on, so their neighbours' counts and shares take in part of that weight.", "The d shell of Y is wide enough to take in part of the neighbours' states, so its weight in the filled states can be too high.", "These states are calculated without spin–orbit coupling, which would split Se 4p.", "The remaining notes are on the crystal's structure and ground state.", "The gap in r²SCAN+rVV10 is typically 20 to 30% too narrow, by our tests."], "caution": "The crystal's structure or ground state is in some doubt; see the notes after the results.", "structure": {"cell": {"a": 6.588, "b": 6.807, "c": 7.045, "alpha": 83.43, "beta": 87.92, "gamma": 81.14}, "sites": [["Y", "2i", 0.2125, 0.1965, 0.0688], ["P", "2i", 0.311, 0.7741, 0.7986], ["Se", "2i", 0.0827, 0.047, 0.7298], ["Se", "2i", 0.1228, 0.5377, 0.7613], ["S", "2i", 0.3917, 0.7741, 0.0797], ["S", "2i", 0.4368, 0.2481, 0.3703]], "relaxed_in": "r²SCAN+rVV10", "starting_structure": "a calculated one from the Open Quantum Materials Database"}, "values": {"filled_shells": {"Y 4d": {"electrons_per_atom": 1.7, "centre_eV": null, "lower_mark_eV": null, "upper_mark_eV": -0.6}, "P 3p": {"electrons_per_atom": 2.9, "centre_eV": null, "lower_mark_eV": null, "upper_mark_eV": -4.0}, "Se 4p": {"electrons_per_atom": 4.5, "centre_eV": -1.98, "lower_mark_eV": -5.3, "upper_mark_eV": -0.4}, "S 3p": {"electrons_per_atom": 4.5, "centre_eV": -2.38, "lower_mark_eV": -5.5, "upper_mark_eV": -0.6}}, "shares_within_0.3_eV_of_the_valence_band_top_percent": {"Se 4p": 65, "S 3p": 26, "Y 4d": 6, "the rest": 3}, "shares_within_0.3_eV_of_the_conduction_band_bottom_percent": {"Y 4d": 37, "Se 4p": 19, "S 3p": 13, "P 3p": 3, "the rest": 28}, "shares_of_the_highest_filled_state_percent": {"Se 4p": 74, "S 3p": 18, "Y 4d": 6, "the rest": 2}, "shares_of_the_lowest_empty_state_percent": {"Y 4d": 37, "Se 4p": 17, "S 3p": 14, "P 3p": 2, "the rest": 30}}, "ground_state": {"method": "r²SCAN+rVV10", "program": "our DFT code", "energy_above_hull_meV_per_atom": 22, "magnetic_order": "none"}, "notes_on_the_results": {"notes": ["Part of Y 4d lies far down, among the s bands, which pull its lower mark down to −11.5 eV, and can pull its centre too, which comes out at −3.05 eV, so neither is given as a value.", "Part of P 3p lies far down, among the s bands, which pull its lower mark down to −12.8 eV, and can pull its centre too, which comes out at −7.03 eV, so neither is given as a value.", "The remaining notes are on the crystal's structure and ground state.", "Another structure of this formula, one from OQMD in space group P-1 too but with its atoms arranged differently, lies 17 meV per atom below the crystal."]}, "run_times": {"this_property": ["Our DFT code, r²SCAN+rVV10 single point with density of states (12 atoms, 4×4×4 k-mesh, 648-point k-mesh for the density of states): 47 s on 16 vCPUs (AMD EPYC)."]}}